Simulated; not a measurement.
{"formula": "Ba2TiOF6", "space_group": "Cc", "property": "spin–orbit splittings at the band edges", "method": {"name": "r²SCAN with spin–orbit coupling", "program": "dft", "known_error": "In our tests on 11 semiconductors with no atom heavier than tellurium, r²SCAN's split-off energies were typically 5% under the measured ones (in Carrier and Wei, arXiv:cond-mat/0403409), while its gaps are usually too narrow, and its spin splittings have had only one test against measurement (Sakano et al., arXiv:1205.3005)."}, "notes": ["The bands, and so the gap, were made self-consistent with spin–orbit coupling, with no atom moved.", "Coordinates of k are in the reciprocal axes of the conventional cell.", "The remaining notes are on the crystal's structure and ground state.", "In a wide-gap oxide of Ti, V, Nb, Ta, Mo or W, the gap in r²SCAN is typically 0 to 15% below the measured edge of absorption, by our tests."], "structure": {"cell": {"a": 11.412, "b": 9.306, "c": 7.224, "beta": 126.72}, "sites": [["Ba", "4a", 0, 0.1204, 0], ["Ba", "4a", 0.2027, 0.3264, 0.6549], ["Ti", "4a", 0.3765, 0.0062, 0.5687], ["O", "4a", 0.372, 0.0629, 0.7931], ["F", "4a", 0.0016, 0.1457, 0.3716], ["F", "4a", 0.0582, 0.4053, 0.177], ["F", "4a", 0.1871, 0.0863, 0.8901], ["F", "4a", 0.2814, 0.1824, 0.3908], ["F", "4a", 0.3164, 0.4585, 0.0477], ["F", "4a", 0.4768, 0.1688, 0.2085]], "relaxed_in": "r²SCAN", "starting_structure": "a measured one from the Crystallography Open Database"}, "values": {"r²SCAN_gap_without_the_coupling_eV": 4.45, "r²SCAN_gap_with_the_coupling_eV": 4.44, "valence_top_at": "near k = (0, 0.94, 0)", "conduction_bottom_at": "near k = (0.04, 0, 0)", "valence_spin_splitting_meV": 1, "valence_spin_splitting_coefficient_α_eV_Å": "under 0.05", "conduction_spin_splitting_meV": 0, "conduction_spin_splitting_coefficient_α_eV_Å": "under 0.05"}, "ground_state": {"method": "r²SCAN", "program": "dft", "energy_above_hull_meV_per_atom": 7, "magnetic_order": "none"}, "notes_on_the_results": {"notes": ["Without the coupling, neither edge is a threefold level that lies clear of the other bands, so no split-off energy is given.", "Spins at the valence edge: the band's two branches lie within 1 meV of each other. Near the zone-boundary point k = (0, 1, 0) they have no splitting that is linear in k, or one with a coefficient under 0.05 eV Å.", "Spins at the conduction edge: the band's two branches lie within 1 meV of each other. Near Γ they have no splitting that is linear in k, or one with a coefficient under 0.05 eV Å."]}, "run_times": {"this_property": ["r²SCAN+SOC single point with band energies (20 atoms, 32 k-points, with a search for the band edges): 4.5 min on 16 vCPUs (AMD EPYC)."]}}